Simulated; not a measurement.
{"step": "IrO(MeCp)* → IrO* + (MeCp)*", "abbreviations": {"MeCp": "methylcyclopentadienyl, C6H7"}, "face": "Ir(211)", "about": "Part of a network of reactions for the thermal atomic layer deposition of Ir on itself. The slab was cut from the crystal at rev-vdW-DF2's lattice (a = 3.859 Å), and is 8.5 Å thick, with its lowest 50% of atoms held. It has (111) terraces three atoms wide, between (100) steps. In rev-vdW-DF2's tests of this slab with Cl, CO and an adatom, a finer k-mesh than the energies' moved an energy of adsorption by up to 0.008 eV (0.4%), a wider cell (where the site was the same) by 0.009 eV (0.5%), and more held layers by 0.02 eV (1.2%), where the percentages are of those energies' mean size.", "method": "Plane-wave PAW DFT in our DFT code. rev-vdW-DF2 made the structures and vibrations, from starts that learned potentials proposed, and r²SCAN+rVV10, optB88-vdW and RPBE are single points on those structures. optB88-vdW is close kin to rev-vdW-DF2, so their agreement shows little, and RPBE has no dispersion, so it binds large fragments too weakly. A star marks what is adsorbed. Each fragment is alone in its cell on a clean face, where a film that grows is crowded and rough. Energies are electronic, with no zero-point energy unless they say so. The slab is Ir72, with its lowest 36 atoms held, in a cell of 1.09 nm² by 25 Å, with a dipole correction. Its k-mesh is 2×2 shifted for structures and 3×3 shifted for energies, which are extrapolated from a Gaussian smearing of 0.2 eV. Each energy had a search for lower electronic states. rev-vdW-DF2's also tested for a magnet, and the other methods have spin only where it found one. Wavenumbers are with the slab held still, so by the reduced mass the stretch of a bond to one of its atoms is too low, by up to about half where that atom is much the lighter. Reactants and products are each at their lowest found, and apart, from runs that aren't among those timed here. Atoms count as bonded within 1.22 times the sum of their covalent radii plus 0.1 Å, and hollows of different stacking aren't told apart.", "search": "The learned potential PET-MAD began 32 scans, and refined the lowest, which it also tried at 24 other places. Another learned potential climbed from 32 copies of the lowest tops. DFT tried 3 of the lowest paths, and a lower one may exist. Moves between sites and conformers are taken to be faster than the step. One calculator jumped between all these structures, which is the likely cause of any warning on its trajectory's energy.", "known_errors": ["Against 15 barriers of small molecules on Ru, Rh, Ir and NiAl, derived from measurements (three are those of functionals that match molecular beams, one of them RPBE), the mean absolute error was 0.41 eV (46% of the mean size) in rev-vdW-DF2, 0.50 (55%) in r²SCAN+rVV10, 0.35 (39%) in optB88-vdW and 0.16 (18%) in RPBE. On average rev-vdW-DF2 put the 7 from the gas 0.56 eV (77%) too low, the 5 splittings on the surface 0.29 eV (31%) too low and the 3 recombinations 0.28 eV (22%) too high. In rev-vdW-DF2, 29 differences between them of over 0.2 eV (0.87 on average) were 58% off, and 86% had the right sign. So rev-vdW-DF2 missed our pass mark (0.2 eV and 25%, with differences under 50% off and 85% right in sign). RPBE met it. Trends between faces are barely tested. No measured case had a halogen, a precursor or a large ligand, or was on Mo or a silicide.", "In all 26 whole reactions that were checked against tabulated enthalpies (of metal halides, carbonyls and RuO₄), all four methods put the way from the gaseous precursor to the film too far uphill, by a mean 1.6 to 1.9 eV a molecule (47% to 57% of the mean size). Their spread doesn't show this error, and how it's shared among the steps is unknown.", "A random 162 steps were searched again on PET-MAD alone, about three times as hard and from another seed. In rev-vdW-DF2 its top was over 0.1 eV lower (about 14% of a typical barrier) in 24, and that much higher in 11. Only 10 of the lower ones were converged saddles that lead to the products, and those were at most 0.5 eV lower.", "As a test of the program alone, VASP made r²SCAN+rVV10 single points on the same structures for 1099 steps of smaller fragments without spin. Its barriers differed from our DFT code's by a mean 0.004 eV (0.6% of their mean size), and by at most 0.03."], "outcome": "The top is a saddle that was converged on DFT's forces, with a negative curvature along its mode. DFT relaxations from its two sides gave the structures before and after it. Those could stop at 0.05 eV/Å, so either may be a shelf and no true minimum.", "top_above_the_reactants_eV": {"rev-vdW-DF2": 0.24, "r²SCAN+rVV10": 0.25, "optB88-vdW": 0.3, "RPBE": 0.52, "range": "0.28 eV, 85% of their mean size (0.06 eV without RPBE)"}, "reaction_energy_eV": {"rev-vdW-DF2": -1.04, "r²SCAN+rVV10": -1.03, "optB88-vdW": -1.02, "RPBE": -1.24, "range": "0.22 eV, 20% of their mean size (0.02 eV without RPBE)", "signs": "agree"}, "rates": {"about": "By transition-state theory, at kT/h over the highest in free energy of the top and the two sides, with no tunnelling, diffusion or count of equivalent paths. Where two fragments meet, a constant is per site, and is to be multiplied by both coverages. The adsorbate's atoms vibrate harmonically on a rigid slab, with imaginary modes and those under 50 cm⁻¹ raised to that, which understates the entropy of what is loosely bound.", "°C": [200, 300, 400], "forward": {"rev-vdW-DF2_zero_point_change_to_the_top_eV": -0.12, "rev-vdW-DF2_prefactor_over_the_top_at_300_°C_per_s": "4.0e+12", "log10_rate_constant_per_s": {"rev-vdW-DF2": [11.2, 11.5, 11.7], "r²SCAN+rVV10": [11.1, 11.4, 11.6], "optB88-vdW": [10.6, 11.0, 11.3], "RPBE": [8.3, 9.1, 9.7], "range": [2.9, 2.4, 2.0], "range_without_RPBE": [0.6, 0.5, 0.4]}}, "backward": {"rev-vdW-DF2_zero_point_change_to_the_top_eV": -0.12, "rev-vdW-DF2_prefactor_over_the_top_at_300_°C_per_s": "2.5e+12", "log10_rate_constant_per_s": {"rev-vdW-DF2": [0.0, 2.2, 3.7], "r²SCAN+rVV10": [-0.1, 2.1, 3.7], "optB88-vdW": [-0.5, 1.8, 3.4], "RPBE": [-5.2, -2.0, 0.1], "range": [5.2, 4.2, 3.6], "range_without_RPBE": [0.5, 0.4, 0.3]}}}, "in_rev-vdW-DF2": {"apart": {"IrO(MeCp)*": "Ir to 5 Ir; C to 1 Ir (×4); O to 1 Ir", "IrO*": "Ir to 5 Ir", "(MeCp)*": "C to 1 Ir (×5)"}, "along_the_path": {"before": {"eV_against_the_top_on_the_structures_mesh": -0.1, "parting_Ir1–C13_Å": 2.15, "bonded": "Ir to 5 Ir; C to 1 Ir (×4); O to 2 Ir"}, "top": {"eV_against_the_top_on_the_structures_mesh": 0.0, "parting_Ir1–C13_Å": 2.41, "bonded": "Ir to 5 Ir; C to 1 Ir (×4); O to 2 Ir"}, "after": {"eV_against_the_top_on_the_structures_mesh": -0.3, "parting_Ir1–C13_Å": 2.94, "bonded": "Ir to 5 Ir; C to 1 Ir (×5); O to 2 Ir"}}, "at_the_top": {"bonds_to_the_slab_Å": {"Ir1–Ir(s)": [2.59, 2.64, 2.64, 2.68, 2.74], "C6–Ir(s)": [2.19], "C7–Ir(s)": [2.22], "C9–Ir(s)": [2.18], "C11–Ir(s)": [2.12], "O15–Ir(s)": [2.04, 2.07]}, "own_bonds_Å": {"C2–C6": 1.5, "C6–C7": 1.45, "C7–C9": 1.47, "C9–C11": 1.52, "Ir1–C13": 2.41, "C6–C13": 1.51, "C11–C13": 1.5, "Ir1–O15": 2.06}, "bader_charge_e": -0.78, "bader_charges_e": {"Ir1": 0.25, "C2": 0.02, "C6": -0.06, "C7": -0.1, "C9": -0.1, "C11": -0.09, "C13": -0.14, "O15": -0.8}, "work_function_eV": {"clean": 5.53, "with_it": 4.57}, "d_band_centre_of_the_bonded_atoms_when_clean_eV": -2.08, "largest_move_of_a_slab_atom_Å": 0.14, "wavenumbers_cm-1": "88i 91 110 114 123 150 170 199 208 289 335 341 352 424 458 514 572 599 704 731 811 822 846 876 905 944 955 983 995 1094 1175 1193 1207 1269 1340 1353 1387 1424 2657 2725 2917 2995 3022 3036 3083", "structure_Å": "Ir1 0.00 0.00 0.80; C2 2.67 2.64 2.71; H3 3.34 3.47 2.96; H4 2.38 2.11 3.64; H5 3.25 1.89 2.11; C6 1.46 3.13 1.97; C7 0.96 4.49 2.11; H8 1.48 5.25 2.70; C9 -0.48 4.56 1.81; H10 -1.15 5.07 2.50; C11 -0.86 3.14 1.39; H12 -1.86 2.79 1.63; C13 0.29 2.22 1.68; H14 0.11 1.45 2.48; O15 -1.13 -1.52 1.60; Ir(s) -1.01 0.86 -1.43; Ir(s) 1.18 -0.91 -1.38; Ir(s) 1.48 1.63 -0.66; Ir(s) -0.29 -2.64 0.11; Ir(s) -2.43 -0.91 0.10; Ir(s) 1.83 4.18 0.09; Ir(s) -0.36 5.90 0.09; Ir(s) -0.66 3.41 -0.71"}}, "notes_on_the_results": {"doubts": ["IrO(MeCp)* has a ring that lies on the slab, and holds its Ir by only one carbon, so it's well on the way to splitting."]}, "run_times": ["a search for a fragment's poses with the learned potential PET-MAD (87 atoms): 791 s on 16 vCPUs (AMD EPYC).", "a search for a step's saddles with the learned potential PET-MAD (87 atoms): 1,448 s on 16 vCPUs (AMD EPYC).", "rev-vdW-DF2 search for a saddle and its ends in our DFT code, with the learned potential PET-MAD choosing the steps (87 atoms): 1,491 s on 16 vCPUs (AMD EPYC).", "rev-vdW-DF2 relaxation of a slab in our DFT code (72 atoms): 37 s on 16 vCPUs (AMD EPYC).", "rev-vdW-DF2 single point on a slab in our DFT code, with a search for lower electronic states, 3 runs (72 to 87 atoms): 23 to 406 s each on 16 vCPUs (AMD EPYC).", "r²SCAN+rVV10 single point on a slab in our DFT code, with a search for lower electronic states, 2 runs (72 to 87 atoms): 120 to 421 s each on 16 vCPUs (AMD EPYC, Intel Xeon).", "optB88-vdW single point on a slab in our DFT code, with a search for lower electronic states, 2 runs (72 to 87 atoms): 48 to 136 s each on 16 vCPUs (AMD EPYC).", "RPBE single point on a slab in our DFT code, with a search for lower electronic states, 2 runs (72 to 87 atoms): 37 to 173 s each on 16 vCPUs (AMD EPYC, Intel Xeon).", "searches for saddles and their ends with a learned potential, and not DFT (87 atoms): 22 s on one shared H100.", "rev-vdW-DF2 force constants of an adsorbate by finite differences in our DFT code, 3 runs (87 atoms): 859 to 1,129 s each on 16 vCPUs (AMD EPYC, Intel Xeon)."]}